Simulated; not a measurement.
{"formula": "Cs3VF8", "space_group": "P6_3mc", "property": "effective masses", "method": {"name": "r²SCAN without spin–orbit coupling or phonons, as the bare bands' conductivity masses, averaged over each edge's carriers at 300 K", "program": "The DFT code and BoltzTraP2 26.3.1"}, "notes": ["A carrier's mass is the harmonic mean over directions.", "The distance to the next band is the least at one k-point, among the states within 0.1 eV of the edge.", "Values are capped at 50 mₑ. A heavier mass is only rough, and the interpolation's noise can make it far too light."], "caution": "Some of these results are doubtful; see the notes after them.", "structure": {"cell": {"a": 8.677, "c": 7.631}, "sites": [["Cs", "6c", 0.1565, 0.8435, 0], ["V", "2b", "1/3", "2/3", 0.467], ["F", "2a", 0, 0, 0.2554], ["F", "2b", "1/3", "2/3", 0.9573], ["F", "6c", 0.2354, 0.7646, 0.5992], ["F", "6c", 0.4306, 0.5694, 0.3321]], "relaxed_in": "r²SCAN", "starting_structure": "a calculated one from the Alexandria database"}, "values": {"electron_mass_mₑ": "over 50", "electron_masses_by_direction_mₑ": {"in the ab plane": "over 50", "along c": "over 50"}, "electron_density_of_states_mass_mₑ": "over 50", "conduction_bottom_at": "Γ", "distance_to_the_next_conduction_band_eV": 0.0, "hole_mass_mₑ": 6.6, "hole_masses_by_direction_mₑ": {"in the ab plane": 6.8, "along c": 6.3}, "hole_density_of_states_mass_mₑ": 8.3, "effective_density_of_valence_states_at_300_K_per_cm3": 6e+20, "valence_top_at": "K", "distance_to_the_next_valence_band_eV": 0.0}, "ground_state": {"method": "r²SCAN", "program": "dft", "energy_above_hull_meV_per_atom": 28, "magnetic_order": "none"}, "notes_on_the_results": {"notes": ["Electrons, whose edge lies at Γ: 89 mₑ in the ab plane and 260 along c, with a harmonic mean of 110. Their density-of-states mass, with all bands and valleys, is 55 mₑ. Two bands meet at the edge, to within 5 meV.", "The gap of these bands, 0.53 eV, is well under HSE06's with spin–orbit coupling, 1.68, so their edges may be other states than the real ones, or have other shapes.", "The remaining notes are on the crystal's structure and ground state.", "At its size, the gap in r²SCAN is typically 20 to 40% too narrow, by our tests, and can be under half the real one."], "on_the_method": {"known_error": "We have no test on bands as narrow as its electrons' and holes', whose masses depend strongly on the functional, and whose real carriers often hop as small polarons."}}, "run_times": {"this_property": ["r²SCAN single point with band energies, 5 runs (24 atoms, 4×4×4 k-mesh): from 23 s (bands at 20 k-points) to 96 s (bands at 320 k-points) on 16 vCPUs, summing to 4.0 min.", "r²SCAN single point with band energies (24 atoms, 4×4×4 k-mesh, bands at 1 k-point): 50 s on 4 vCPUs (Intel Xeon).", "BoltzTraP2, band interpolation and Boltzmann transport (24 atoms, 12 bands, 129 irreducible k-points): 3 s on 4 vCPUs (AMD EPYC).", "Together these used 68 vCPU-minutes."]}}